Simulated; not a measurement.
{"material": "Pnma GeSe(001) on Fdd2 Ag₂O₃(010)", "family": "junctions of semiconductors and insulators", "design": {"substrate": "Ag2O3", "film": "GeSe", "fit": 1}, "method": "One abrupt interface between two stoichiometric slabs in vacuum, at 0 K, with the film strained to the substrate. Indices are on the axes of each space group's standard setting. Each crystal was relaxed beforehand in r²SCAN+rVV10 in VASP. The learned potential PET-MAD ranked its faces and endings, and with D3 chose the arrangement, and but for magnetic metals and some other magnets set the film's thinning and inner displacements and each slab's far face, which DFT holds as they are. r²SCAN+rVV10 in our DFT code (PAW, 480 eV, dipole correction) relaxed up to 6 Å on each side of the interface, and the same atoms of each slab alone, for up to three pairs of endings. The values are those of the pair with the highest work of separation less the cost of its two cuts, which is the potential's less what the bare slabs gain in DFT. Band edges are those of the unstrained bulk crystals in HSE06, plus any spin–orbit shift from r²SCAN in VASP, lined up by the atoms' potentials in each slab's middle, and followed to the interface along any field there.", "check_against_measurements": {"summary": "The valence offsets were compared with published measurements on 103 pairs, whatever face was measured, and the conduction offsets on 40, many of them derived from measured gaps. They were 0.91 and 0.93 eV off (root mean square). Half of the valence offsets were within 0.38 eV, but 19 missed by over 1 eV, and the worst by 3.9 eV. Sorted afterwards, those with a face that is said to be made neutral by a partly filled plane, or with a warning of a field, did no better than predicting no change, and those with a gap of over 6 eV were about 1.2 eV off. The work and the dipole are unchecked. About a fifth of the library was added after this comparison: most of its magnets, ordered alloys and semimetals, every crystal of over 24 atoms, and those with Pr, Nd or a noble gas.", "properties": {"valence offset": {"bar": "missed, with a mean error in a change of 0.92 eV, against a bar of 0.35 and 1.76 for predicting no change", "least_change_taken_as_resolved": "0.95 eV"}, "conduction offset": {"bar": "missed, with a mean error in a change of 0.70 eV, against a bar of 0.35 and 1.42 for predicting no change", "least_change_taken_as_resolved": "0.95 eV"}}}, "known_limit": "Our DFT code often warns that a k-mesh, which is shifted off Γ, lacks the crystal's symmetry. For 107 bulk crystals with that warning, the HSE06 gaps were within 0.1 eV of VASP's. Its effect on the slabs is untested.", "warnings": ["Nothing tests how far the two crystals would react in time, or whether this interface could be grown. Other faces, endings or oxygen contents can give very different values."], "caution": "Some of these results are doubtful; see the notes after them.", "substrate": {"formula": "Ag2O3", "space_group": "Fdd2", "lattice_lengths_A": [10.478, 12.9, 3.621], "face": "(010)", "cells_in_the_ending": 1, "outer_planes_before_relaxing": "O, Ag at 0.5 Å, O at 1.1 Å, Ag at 1.7 Å", "on_the_relaxed_bare_face": "each element's outermost atom lies at a depth of 0.0 Å for O and 0.5 Å for Ag", "hse06_gap_eV": 1.7, "r2scan_rvv10_gap_without_spin_orbit_coupling_eV": 0.71, "spin_orbit_coupling_included": true, "bare_ionisation_energy_eV": 7.63, "bare_electron_affinity_eV": 5.93}, "film": {"formula": "GeSe", "space_group": "Pnma", "lattice_lengths_A": [10.904, 3.785, 4.571], "face": "(001)", "cells_in_the_ending": 1, "outer_planes_before_relaxing": "Ge, Se₂ at 1.8 Å, Ge at 2.3 Å", "on_the_relaxed_bare_face": "each element's outermost atom lies at a depth of 0.0 Å for Ge and 1.3 Å for Se", "note": "The lattice lengths are the unstrained crystal's, and the bare levels the strained film's.", "hse06_gap_eV": 1.33, "r2scan_rvv10_gap_without_spin_orbit_coupling_eV": 1.04, "spin_orbit_coupling_included": true, "bare_ionisation_energy_eV": 4.87, "bare_electron_affinity_eV": 3.54}, "fit": "1 cell of GeSe(001) on 2 of Ag₂O₃(010), with [010] along [001], in 37.9 Å² and 110 atoms; the film is strained by −3.9% and −4.3% in the plane and +5.4% along its normal", "values": {"valence_offset_eV": 1.3, "conduction_offset_eV": 0.93, "work_of_separation_J_per_m2": 3.34, "shortest_distance_across_A": 1.78, "interface_dipole_eV": -1.46, "alignment": "staggered (type II), with the lower conduction edge in Ag₂O₃ and the higher valence edge in GeSe"}, "standard_errors": {}, "definitions": {"valence_offset_eV": "The film's valence edge less the substrate's.", "conduction_offset_eV": "The film's conduction edge less the substrate's.", "work_of_separation_J_per_m2": "The energy to part the interface into two relaxed slabs, with the film still strained.", "shortest_distance_across_A": "The shortest distance between an atom of the substrate and one of the film.", "interface_dipole_eV": "How far joining raises the film's levels against the substrate's, from where a common vacuum level puts them."}, "search": ["the learned potential PET-MAD, with D3's dispersion, relaxed 32 placings, and has a work of separation of 3.60 J/m² for this one", "Ag₂O₃ ends, before relaxing and in one cell of its face, in O, Ag at 0.5 Å, O at 1.1 Å, Ag at 1.7 Å", "GeSe ends, before relaxing and in one cell of its face, in Ge, Se₂ at 1.8 Å, Ge at 2.3 Å"], "other_endings": [], "bonding": "shortest distance across 1.78 Å (Ge–O, the film's atom first); contacts within 1.17 times their covalent radii and 0.7 Å of both atoms' shortest: Ge–O 13.2 per nm² at 1.78–1.91 Å, Se–Ag 2.6 per nm² at 2.53 Å", "structure": {"cell_A": [[3.621, 0.0, 0.0], [0.0, 10.478, 0.0], [0.0, 0.0, 60.48]], "symbols": "O Ag O Ag O O Ag O Ag O O Ag O Ag O O Ag O Ag O O Ag O Ag O O Ag O Ag O O Ag O Ag O O Ag O Ag O O Ag O Ag O O Ag O Ag O O Ag O Ag O O Ag O Ag O O Ag O Ag O O Ag O Ag O Ge Se Se Ge Ge Se Se Ge Ge Se Se Ge Ge Se Se Ge Ge Se Se Ge Ge Se Se Ge Ge Se Se Ge Ge Se Se Ge Ge Se Se Ge Ge Se Se Ge", "substrate_atoms": 70, "positions_from_the_learned_potential_A": [[2.61, 2.63, 6.87], [1.23, 3.94, 7.34], [1.6, 0.02, 7.61], [2.8, 1.44, 8.43], [0.57, 2.78, 9.01], [3.2, 0.18, 10.02], [3.62, 3.99, 10.51], [2.36, 2.62, 11.13], [3.6, 1.22, 11.72], [3.21, 5.06, 12.18], [0.49, 2.44, 13.27], [2.72, 3.86, 13.74], [3.28, 0.0, 14.34], [0.91, 1.38, 14.94], [2.3, 2.8, 15.4], [1.4, 0.18, 16.5], [1.81, 4.0, 16.96], [0.56, 2.62, 17.56], [1.81, 1.24, 18.16], [1.4, 5.06, 18.63], [2.3, 2.44, 19.72], [0.91, 3.86, 20.19], [1.47, 0.0, 20.79], [2.72, 1.38, 21.39], [0.49, 2.8, 21.85], [3.21, 0.18, 22.95], [3.58, 4.04, 23.4], [2.32, 2.63, 24.22], [3.62, 1.14, 24.72], [3.14, 5.04, 25.22], [0.48, 2.2, 26.43], [1.85, 3.59, 25.95], [3.12, 10.09, 27.78], [1.03, 1.29, 28.24], [3.29, 3.54, 29.68], [0.8, 7.87, 6.87], [3.04, 9.18, 7.34], [3.41, 5.26, 7.61], [0.99, 6.67, 8.43], [2.38, 8.02, 9.01], [1.39, 5.41, 10.02], [1.81, 9.23, 10.51], [0.55, 7.86, 11.13], [1.79, 6.46, 11.72], [1.4, 10.3, 12.18], [2.3, 7.68, 13.27], [0.91, 9.09, 13.74], [1.47, 5.24, 14.34], [2.72, 6.62, 14.94], [0.49, 8.04, 15.4], [3.21, 5.42, 16.5], [0.0, 9.24, 16.96], [2.37, 7.86, 17.56], [0.0, 6.47, 18.16], [3.21, 10.3, 18.63], [0.49, 7.68, 19.72], [2.72, 9.09, 20.19], [3.28, 5.24, 20.79], [0.91, 6.62, 21.39], [2.3, 8.04, 21.85], [1.4, 5.42, 22.95], [1.79, 9.24, 23.4], [0.52, 7.86, 24.0], [1.82, 6.51, 24.58], [1.37, 10.21, 25.14], [2.25, 7.53, 26.22], [0.92, 8.96, 26.71], [1.51, 4.64, 27.71], [3.53, 6.14, 27.29], [0.72, 7.94, 28.45], [3.07, 3.92, 53.61], [1.26, 4.95, 52.23], [3.06, 1.72, 52.25], [1.25, 7.5, 51.6], [1.25, 2.23, 50.57], [3.07, 7.11, 49.92], [1.25, 10.24, 49.78], [3.06, 4.62, 49.22], [3.06, 9.91, 48.07], [1.25, 4.96, 47.5], [3.07, 1.88, 47.32], [1.26, 7.42, 46.82], [1.26, 2.18, 45.58], [3.07, 7.12, 45.08], [1.25, 10.21, 44.91], [3.06, 4.67, 44.41], [3.06, 9.91, 43.18], [1.25, 4.96, 42.68], [3.07, 1.88, 42.5], [1.26, 7.42, 42.0], [1.26, 2.18, 40.77], [3.07, 7.12, 40.26], [1.25, 10.21, 40.09], [3.06, 4.67, 39.59], [3.06, 9.91, 38.36], [1.25, 4.96, 37.87], [3.07, 1.88, 37.68], [1.26, 7.42, 37.18], [1.26, 2.18, 35.95], [3.07, 7.12, 35.44], [1.29, 10.26, 35.34], [3.07, 4.03, 34.18], [3.11, 10.16, 33.58], [1.25, 4.83, 32.62], [3.12, 1.97, 32.69], [1.15, 7.4, 32.51], [1.49, 3.6, 29.15], [2.96, 7.09, 30.79], [1.43, 10.46, 30.41], [3.29, 9.14, 29.34]], "relaxed_positions_A": [[2.61, 2.63, 6.87], [1.23, 3.94, 7.34], [1.6, 0.02, 7.61], [2.8, 1.44, 8.43], [0.57, 2.78, 9.01], [3.2, 0.18, 10.02], [3.62, 3.99, 10.51], [2.36, 2.62, 11.13], [3.6, 1.22, 11.72], [3.21, 5.06, 12.18], [0.49, 2.44, 13.27], [2.72, 3.86, 13.74], [3.28, 0.0, 14.34], [0.91, 1.38, 14.94], [2.3, 2.8, 15.4], [1.4, 0.18, 16.5], [1.81, 4.0, 16.96], [0.56, 2.62, 17.56], [1.81, 1.24, 18.16], [1.4, 5.06, 18.63], [2.3, 2.44, 19.72], [0.91, 3.86, 20.19], [1.47, 0.0, 20.79], [2.72, 1.38, 21.39], [0.49, 2.8, 21.85], [3.21, 0.18, 22.95], [3.61, 4.02, 23.41], [2.36, 2.62, 24.22], [3.64, 1.12, 24.72], [3.12, 5.03, 25.18], [0.48, 2.18, 26.42], [1.86, 3.58, 25.96], [3.15, 10.05, 27.76], [1.11, 1.25, 28.19], [3.3, 3.63, 29.71], [0.8, 7.87, 6.87], [3.04, 9.18, 7.34], [3.41, 5.26, 7.61], [0.99, 6.67, 8.43], [2.38, 8.02, 9.01], [1.39, 5.41, 10.02], [1.81, 9.23, 10.51], [0.55, 7.86, 11.13], [1.79, 6.46, 11.72], [1.4, 10.3, 12.18], [2.3, 7.68, 13.27], [0.91, 9.09, 13.74], [1.47, 5.24, 14.34], [2.72, 6.62, 14.94], [0.49, 8.04, 15.4], [3.21, 5.42, 16.5], [0.0, 9.24, 16.96], [2.37, 7.86, 17.56], [0.0, 6.47, 18.16], [3.21, 10.3, 18.63], [0.49, 7.68, 19.72], [2.72, 9.09, 20.19], [3.28, 5.24, 20.79], [0.91, 6.62, 21.39], [2.3, 8.04, 21.85], [1.4, 5.42, 22.95], [1.81, 9.24, 23.41], [0.55, 7.86, 23.99], [1.82, 6.5, 24.58], [1.39, 10.19, 25.14], [2.28, 7.5, 26.2], [0.93, 8.91, 26.69], [1.49, 4.61, 27.73], [3.44, 6.08, 27.43], [0.74, 7.9, 28.46], [3.07, 4.21, 53.51], [1.26, 5.24, 52.13], [3.07, 2.0, 52.14], [1.26, 7.79, 51.5], [1.26, 2.51, 50.46], [3.07, 7.39, 49.81], [1.26, 10.53, 49.68], [3.06, 4.9, 49.12], [3.06, 10.2, 47.96], [1.25, 5.25, 47.4], [3.07, 2.16, 47.21], [1.26, 7.7, 46.71], [1.26, 2.46, 45.48], [3.07, 7.41, 44.97], [1.25, 10.49, 44.8], [3.06, 4.95, 44.31], [3.06, 10.19, 43.07], [1.25, 5.25, 42.58], [3.07, 2.16, 42.4], [1.26, 7.7, 41.9], [1.26, 2.46, 40.66], [3.07, 7.41, 40.16], [1.25, 10.49, 39.98], [3.06, 4.95, 39.49], [3.06, 10.19, 38.25], [1.25, 5.25, 37.76], [3.07, 2.16, 37.58], [1.26, 7.7, 37.08], [1.26, 2.46, 35.84], [3.07, 7.41, 35.34], [1.28, 10.55, 35.25], [3.08, 3.87, 34.04], [3.1, 10.23, 33.51], [1.26, 4.94, 32.71], [3.15, 1.98, 32.51], [1.16, 7.54, 32.62], [1.5, 3.55, 29.16], [2.97, 7.14, 30.89], [1.46, 10.48, 30.36], [3.33, 9.12, 29.33]], "largest_force_eV_per_A": 0.102}, "notes_on_the_results": {"warnings": ["The slab of Ag₂O₃ carries a field, by which its levels are put 0.25 eV lower at the interface than in its middle. The values are less sure for that.", "The joined cell has next to no gap in r²SCAN, so the offsets depend on how the states there are filled.", "The joined cell has rearranged, moving an atom of O in Ag₂O₃ by 1.9 Å and an atom of Ge in GeSe by 2.2 Å, and another search could end elsewhere.", "The crystals have begun to react or mix, and the values include that. These atoms have lost at least half of their shortest bonds to their own crystal, and are bonded to the other: 1 O of Ag₂O₃ (from Ag to Ge) and 1 Ge of GeSe (from Se to O).", "The calculated cell of GeSe differs in shape from its measured one by over 5%, so the fit and the strains may not be the real crystal's."]}, "run_times": ["structure search with the learned potential PET-MAD and D3 (110 atoms): 287 s on 16 vCPUs (AMD EPYC).", "r²SCAN+rVV10 potentials and edges of a bulk crystal in our DFT code, 2 runs (8 to 10 atoms): 7 to 10 s each on 16 vCPUs (AMD EPYC, Intel Xeon).", "HSE06 band edges of a bulk crystal in our DFT code, 2 runs (8 to 10 atoms): 10 to 29 s each on 16 vCPUs (AMD EPYC, Intel Xeon).", "r²SCAN+rVV10 relaxation of a slab in our DFT code, 3 runs (40 to 110 atoms): 106 to 1,035 s each on 16 vCPUs (Intel Xeon).", "r²SCAN+rVV10 single point of a slab in our DFT code, 3 runs (40 to 110 atoms): 26 to 180 s each on 16 vCPUs (AMD EPYC)."]}